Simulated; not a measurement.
{"formula": "Na4SnO4", "space_group": "P-1", "property": "orbital make-up of the electronic states", "method": {"name": "r²SCAN, with Löwdin's projections of the states", "program": "our DFT code", "known_error": "In our tests on 61 crystals, our DFT code and VASP agreed within 0.05 eV on a centre and 1 point on a share nine times in ten, but another choice of orbitals often changes a share by 10 to 60% of itself, and typically moves a centre by 0.1 eV, or by 0.3 for an early metal's d and 0.7 for a metal's p."}, "notes": ["Our DFT code projects the states on free atoms' orbitals, made orthogonal by Löwdin's method, and our own script averages over energy, so counts and shares are approximate.", "A shell's centre is the mean energy of the middle 80% of its filled states, over all its element's atoms, and its marks are the means around their 10% and 90% points. Its count includes its share of the bonds, so a formally empty shell has one too.", "What a shell has below the lowest energy that is counted, as in the 2s bands of N, O and F, is left out, so its count can be short.", "Energies are from the valence-band top, and states are counted down to −12 eV, or −17 for Sn 5s. A shell may have gaps between its marks, so its centre is a mean and needn't be a level. Weight in a distant band can pull a mark far out, and the centre too.", "The shares of the highest filled and the lowest empty state are means over any states that are degenerate with them. Those within 0.3 eV can differ, since a flatter band nearby can outweigh that state.", "These states are calculated without spin–orbit coupling, which would split Sn 5p.", "The remaining notes are on the crystal's structure and ground state.", "The gap in r²SCAN is typically 20 to 30% too narrow, by our tests."], "caution": "Some of these results are doubtful; see the notes after them.", "values": {"filled_shells": {"Sn 5s": {"electrons_per_atom": 0.9, "centre_eV": -6.92, "lower_mark_eV": -16.9, "upper_mark_eV": -4.8}, "Sn 5p": {"electrons_per_atom": 1.1, "centre_eV": -2.2, "lower_mark_eV": -2.4, "upper_mark_eV": -1.8}, "O 2p": {"electrons_per_atom": 5.2, "centre_eV": -0.9, "lower_mark_eV": -2.8, "upper_mark_eV": -0.1}}, "shares_within_0.3_eV_of_the_valence_band_top_percent": {"O 2p": 97, "the rest": 2}, "shares_within_0.3_eV_of_the_conduction_band_bottom_percent": {"O 2p": 15, "Sn 5s": 8, "Sn 5p": 1, "the rest": 77}, "shares_of_the_highest_filled_state_percent": {"O 2p": 98, "the rest": 2}, "shares_of_the_lowest_empty_state_percent": {"O 2p": 11, "Sn 5s": 7, "Sn 5p": 1, "the rest": 81}}, "structure": {"cell": {"a": 5.859, "b": 5.871, "c": 8.818, "alpha": 82.22, "beta": 71.16, "gamma": 68.53}, "sites": [["Na", "2i", 0.0195, 0.2644, 0.4359], ["Na", "2i", 0.112, 0.7205, 0.1956], ["Na", "2i", 0.255, 0.2433, 0.0076], ["Na", "2i", 0.4379, 0.2485, 0.596], ["Sn", "2i", 0.3405, 0.7212, 0.7648], ["O", "2i", 0.1244, 0.517, 0.8045], ["O", "2i", 0.2012, 0.986, 0.6201], ["O", "2i", 0.3221, 0.4797, 0.372], ["O", "2i", 0.3506, 0.8401, 0.9573]], "relaxed_in": "r²SCAN", "starting_structure": "a measured one from the Crystallography Open Database"}, "ground_state": {"method": "r²SCAN", "program": "our DFT code", "energy_above_hull_meV_per_atom": 26, "magnetic_order": "none"}, "notes_on_the_results": {"notes": ["The rest of the states lies in shells that aren't named, such as most elements' outer s, or in no orbital, as between the atoms. At the conduction-band bottom it is so large that the named shells are a poor description. Most metals' empty p shells aren't projected on, so their neighbours' counts and shares take in part of that weight."]}, "run_times": {"this_property": ["Our DFT code, r²SCAN single point with density of states (18 atoms, 75 k-points, 770-point k-mesh for the density of states): 44 s on 16 vCPUs (AMD EPYC)."]}}